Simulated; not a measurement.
{"formula": "La4AuGeN", "space_group": "Cmcm", "property": "relaxed structure and formation energy", "method": {"name": "r²SCAN", "program": "dft", "known_error": "On alloys and other crystals with few anions or none in our tests, it missed measured formation enthalpies by 0.05 eV per atom and volumes by 1.5% on average. Its competing phases and elements may have used any of our builds. Put on one zero, their energies agreed within 0.13 meV per atom in nine of ten, but about one magnetic run in fifty ended in another state."}, "notes": ["A learned potential took the relaxation's first steps, and DFT finished it. No distortion of lower symmetry was looked for, except any that an order of spins or orbitals brings, so the crystal may be unstable against one.", "The values with spin–orbit coupling rest on a further run, with no atom moved. All the others leave it out.", "The hull is built from a list of measured and predicted phases of these elements, in the same method. Most of those were relaxed by a learned potential and then loosely by DFT, which in a few left the potential's cell as it was.", "In our tests the cohesive energies of 22 transition metals missed by 0.4 eV per atom on average, and a compound carries its elements' errors in proportion.", "A label such as La1 counts that element's sites, in the structure's order.", "The formation energy is relative to double hcp La, fcc Au, diamond Ge and N₂ molecules.", "Our list of phases has no other structure of this formula, so none was compared."], "caution": "Some of these results are doubtful; see the notes after them.", "structure": {"cell": {"a": 7.134, "b": 15.264, "c": 7.113}, "sites": [["La", "4c", 0, 0.0702, 0.25], ["La", "4c", 0, 0.4239, 0.25], ["La", "8d", 0.25, 0.25, 0], ["Au", "4c", 0, 0.8838, 0.25], ["Ge", "4c", 0, 0.6238, 0.25], ["N", "4c", 0, 0.2587, 0.25]], "relaxed_in": "r²SCAN", "before_relaxation": {"source": "a calculated one from the Alexandria database", "space_group": "Cmcm", "cell": {"a": 7.14, "b": 15.278, "c": 7.127}, "sites": [["La", "4c", 0, 0.0725, 0.25], ["La", "4c", 0, 0.4232, 0.25], ["La", "8d", 0.25, 0.25, 0], ["Au", "4c", 0, 0.8836, 0.25], ["Ge", "4c", 0, 0.6237, 0.25], ["N", "4c", 0, 0.2585, 0.25]]}}, "values": {"formation_energy_eV_per_atom": -0.99, "energy_above_hull_meV_per_atom": 57, "cohesive_energy_eV_per_atom": 4.96, "band_gap_eV": 0.0, "states_at_fermi_level_per_eV_per_atom": 0.16, "unenhanced_sommerfeld_coefficient_mJ_per_K2_per_mol_of_atoms": 0.38, "density_g_per_cm3": 7.2, "volume_Å3_per_atom": 27.66, "magnetic_order": "none", "formation_energy_with_spin_orbit_eV_per_atom": -0.999, "band_gap_with_spin_orbit_eV": 0.0, "states_at_fermi_level_with_spin_orbit_per_eV_per_atom": 0.18, "dimensions_of_bonding": 3, "is_polar": false, "nearest_neighbours_Å": {"La–N": 2.52, "La–Au": 2.85, "La–Ge": 3.05}, "neighbours": {"La1": "3 Au (1 at 2.85 and 2 at 3.63 Å), 1 N at 2.88 Å, 2 Ge at 3.66 Å and 4 La at 3.72 Å", "La2": "1 N at 2.52 Å, 3 Ge (1 at 3.05 and 2 at 3.63 Å), 2 Au at 3.62 Å and 4 La at 3.66 Å", "La3": "2 N at 2.52 Å (180° apart), 2 Ge at 3.17 Å, 2 Au at 3.24 Å and 8 La at 3.56 to 3.72 Å", "Au": "9 La (1 at 2.85 and 8 at 3.24 to 3.63 Å)", "Ge": "9 La (5 at 3.05 to 3.17 and 4 at 3.63 to 3.66 Å)", "N": "6 La (5 at 2.52 and 1 at 2.88 Å) [NLa₆ octahedron, uneven bonds, angles 87 to 93°]"}, "shortest_distances_of_other_pairs_Å": {"Au–Ge": 3.97}, "lowest_mixture_of_other_formulas": [{"formula": "La3AuN", "space_group": "Pnma", "share_of_atoms": 0.476, "formation_energy_eV_per_atom": -1.03, "structure_is_from": "OQMD"}, {"formula": "La4Ge3", "space_group": "I-43d", "share_of_atoms": 0.333, "formation_energy_eV_per_atom": -0.974, "structure_is_by_analogy": true}, {"formula": "LaAu", "space_group": "Cmcm", "share_of_atoms": 0.095, "formation_energy_eV_per_atom": -0.9, "structure_is_from": "the Materials Project"}, {"formula": "LaN", "space_group": "I4mm", "share_of_atoms": 0.095, "formation_energy_eV_per_atom": -1.531, "structure_is_from": "our own calculations"}], "energy_above_that_mixture_meV_per_atom": 57}, "notes_on_the_results": {"notes": ["The states at the Fermi level are averaged over about 0.1 eV. Its bands overlap so little that this average may be what gives it most of them, so they and the Sommerfeld coefficient are only rough.", "The LaN in the mixture lies 12 meV per atom below a measured form, which is in space group Fm-3m (COD 1537959).", "No lower state came from starting with parallel spins.", "It has no gap, as the valence and conduction bands overlap, by at least 0.03 eV.", "With spin–orbit coupling it has no gap, as the valence and conduction bands overlap by at least 0.04 eV. Without it there is none, as they overlap by at least 0.03 eV. The two overlaps come from different k-points, so a change in them needn't all be the coupling's.", "Its bands, in r²SCAN, touch or overlap only slightly, and that functional can close a real gap."]}, "run_times": {"relaxation_and_ground_state": ["The learned potential PET-MAD, first guess at the structure, which DFT may not use (14 atoms): 11 s on 4 vCPUs (AMD EPYC).", "r²SCAN single point, 2 runs (14 atoms): 16 s (90 k-points, light settings) and 33 s (36 k-points, spin-polarised) on 4 vCPUs.", "r²SCAN single point, 3 runs (14 atoms): from 17 s (90 k-points, spin-polarised, light settings) to 18 s (256 k-points) on 16 vCPUs, summing to 52 s.", "r²SCAN relaxation (14 atoms, 120 k-points, 7 steps): 18 s on 16 vCPUs (AMD EPYC).", "r²SCAN single point with band energies, 4 runs (14 atoms, 128 k-points): from 11 s (bands at 22 k-points) to 36 s (bands at 336 k-points) on 16 vCPUs, summing to 1.8 min.", "r²SCAN single point with density of states (14 atoms, 48 k-points, 384-point k-mesh for the density of states): 20 s on 16 vCPUs (Intel Xeon).", "r²SCAN+SOC single point with density of states (14 atoms, 48 k-points, 384-point k-mesh for the density of states): 5.1 min on 16 vCPUs (Intel Xeon).", "r²SCAN+SOC single point with band energies (14 atoms, 48 k-points, bands at 11 k-points): 24 s on 16 vCPUs (AMD EPYC).", "Together these used 2.4 vCPU-hours."]}}